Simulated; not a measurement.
{"formula": "ErAl3C3", "space_group": "P6_3/mmc", "property": "refractive index and optical absorption", "method": {"name": "r²SCAN by independent particles, moved to HSE06's gap, without excitons, local fields, phonons or spin–orbit coupling", "program": "our DFT code"}, "notes": ["The 4f electrons of Er are held in the core, so every transition from or to them is missing, and the real crystal can absorb light below these onsets.", "The onsets share the error of HSE06's gap. In our tests on six semiconductors with 4f electrons in the core, HSE06's gap was narrower than the measured one, mostly an edge of absorption, by 0.35 eV on average and by up to 0.6.", "The remaining notes are on the crystal's structure and ground state.", "Er is calculated as trivalent, with its 4f electrons held in the core, so their moment and levels are left out. Its PAW file is pslibrary's, regenerated with an added f projector that was set by agreement with VASP."], "caution": "The crystal's structure or ground state is in some doubt; see the notes after the results.", "structure": {"cell": {"a": 3.405, "c": 17.172}, "sites": [["Er", "2a", 0, 0, 0], ["Al", "2c", "1/3", "2/3", 0.25], ["Al", "4f", "1/3", "2/3", 0.6333], ["C", "2d", "1/3", "2/3", 0.75], ["C", "4f", "1/3", "2/3", 0.092]], "relaxed_in": "r²SCAN", "starting_structure": "a calculated one from the Materials Project"}, "values": {"refractive_index_at_long_wavelengths": 3.01, "electronic_permittivity": 9.06, "refractive_index_at_589_nm": 3.63, "refractive_index_at_589_nm_by_polarisation": {"across c": 3.5, "along c": 3.88}, "birefringence_at_long_wavelengths": 0.132, "birefringence_at_589_nm": 0.377, "abbe_number": null, "onset_of_direct_absorption_at_1_per_μm_eV": 1.83, "onset_above_band_gap_eV": 1.21, "onset_of_direct_absorption_at_10_per_μm_eV": 2.17, "direct_absorption_at_589_nm_per_μm": 7.0, "efficiency_of_an_ideal_solar_cell_0.5_μm_thick_by_direct_absorption_percent": 5.6}, "ground_state": {"method": "r²SCAN", "program": "our DFT code", "energy_above_hull_meV_per_atom": 0, "magnetic_order_without_4f_moments": "none"}, "notes_on_the_results": {"notes": ["Every transition is moved up by 0.47 eV, which makes the least direct gap 1.81 eV, as in HSE06. The band gap in HSE06 is 0.62 eV, and without phonons nothing is absorbed between the two.", "The transition across r²SCAN's least direct gap, at M, is allowed: its Kane energy 2|p|²/m is 1.53 eV, as a mean over polarisations (2.3 across c and 0.00 along c). That is summed over the 2 transitions within about 0.03 eV of the lowest.", "Some polarisation reaches 1 per μm at 1.82 eV, and at 2.12 eV all of them do, a spread of 0.30 eV. By axis, it is first reached at 1.82 eV across c and 2.12 eV along c.", "Up to 9 eV, the mean ε₂, smoothed, has peaks of 7.0 at 3.3 eV, 8.2 at 4.7 eV and 13 at 7.3 eV.", "Light of 589 nm lies above the direct gap, so the index there is the real part of a complex one, which we haven't tested and which can change fast with the wavelength. The mean index doesn't rise from 656 nm to 486, where it is 3.59 and 3.49, so it has no Abbe number.", "Sunlight (AM1.5G) offers 61.5 mA/cm² above the band gap of 0.62 eV, of which a film 500 nm thick on a mirror, with no reflection at its front, absorbs 18.8 by direct transitions. With only the radiative loss of a perfect absorber with that gap, a film's efficiency would be 5.6%. With so indirect a gap a real film also absorbs with a phonon's help, as silicon does, and could be far more efficient.", "The remaining notes are on the crystal's structure and ground state.", "In r²SCAN, a gap as narrow as this crystal's is often half the real one, or less."], "on_the_method": {"known_error": "We have no test with 4f electrons held in the core, and in our tests on 54 other crystals with direct gaps over 1.2 eV, it missed the refractive index measured below the gap by 3% on average."}}, "run_times": {"this_property": ["Our DFT code, HSE06 single point (14 atoms, 128 k-points): 23 s on 16 vCPUs (AMD EPYC).", "Our DFT code, r²SCAN single point with independent-particle optics, 2 runs (14 atoms, 200 k-points): 11 s (1 k-point for the optics, 29 empty bands) and 2.5 min (50 empty bands) on 4 vCPUs (AMD EPYC).", "Together these used 17 vCPU-minutes."]}}